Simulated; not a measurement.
{"material": "amorphous InYO₃ on GaN", "family": "amorphous insulators on GaN and silicon carbide", "design": {"channel": "GaN", "host": "Y", "guest": "In", "share": 0.5, "nitrogen": 0}, "what": "one periodic stack of amorphous InYO₃ and GaN(0001), with two interfaces", "formula": "Ga120In22Y22H18N120O75", "method": "Quenched from the melt with the learned potential PET-MAD, and partly relaxed in r²SCAN with the channel's inner planes held. The barriers use this stack's line-up, HSE06 edges for the channel, and dielectric-dependent PBE0 edges for the vibrating glass. The channel is two mirrored halves, whose backs are capped with hydrogen and face each other across a gap.", "check_against_measurements": {"summary": "Barriers for holes were compared with 18 photoemission values from three groups, mostly of simple oxides on GaN. A change of insulator within one group's values was 0.63 eV off, against 1.03 eV for predicting no change, but among the metal oxides alone it was hardly better than predicting no change. Barriers for electrons failed the same check (1.6 eV off, no better than no change), and oxynitrides, the interface's own dipole and the other properties are unchecked.", "properties": {"barrier for holes": {"bar": "missed, with an error in a change of 0.63 eV, where 0.5 was allowed and predicting no change gives 1.03", "least_change_taken_as_resolved": "0.65 eV"}}, "failed": {"barrier for electrons": "an error in a change of 1.63 eV, against a bar of 0.50 and 1.60 for predicting no change"}}, "known_limit": "Against 12 measured cases on GaN and SiC, ten of this method's conduction edges were within about 0.8 eV, as often high as low. MgO's was about 3 eV too low, and that of an oxide of Al and Ti 1.5 eV too high. So a change in the barrier for electrons between insulators was no better than predicting none.", "caveats": ["By our own rule, a cell is partly crystallised if its cations' strongest Bragg peak is over half a perfect crystal's. Glassy ones have 0.15 to 0.4 of it, and some lie between.", "The hybrid's gaps of these glasses can miss those of real films by about 2 eV either way. Silica's is 9.9 eV against a measured 8.9 (Afanas'ev and Stesmans, 2000), and MgO's barriers on GaN are 2.3 eV for holes and 0.1 for electrons, against a measured 1.2 and 2.8 (Supardan and colleagues, 2019)."], "quench_ps": 13.8, "partly_crystallised": false, "strongest_bragg_peak_of_the_cations": 0.338, "barriers_ev": {"electrons": -0.638, "holes": 1.497}, "r2scan_gap_at_one_k_point_ev": 1.445, "largest_force_left_ev_angstrom": 0.19, "structure_from_learned_potential": {"lattice_angstrom": [[9.567, 5.524, 0.0], [-9.567, 5.524, 0.0], [0.0, 0.0, 48.052]], "sites_fractional": [["Ga", 0.9946, 0.5032, 0.5868], ["Ga", 0.1582, 0.8351, 0.5816], ["Ga", 0.9893, 0.0001, 0.582], ["Ga", 0.1602, 0.333, 0.5772], ["Ga", 0.3244, 0.6671, 0.5841], ["Ga", 0.3302, 0.1691, 0.5828], ["Ga", 0.4966, 0.4999, 0.5841], ["Ga", 0.6566, 0.8325, 0.5854], ["Ga", 0.4914, 0.9994, 0.5862], ["Ga", 0.6617, 0.3329, 0.5846], ["Ga", 0.8293, 0.6717, 0.5836], ["Ga", 0.8233, 0.1633, 0.588], ["N", 0.1586, 0.6658, 0.5704], ["N", 0.3297, 0.002, 0.5701], ["N", 0.1611, 0.1664, 0.5697], ["N", 0.3283, 0.5004, 0.5706], ["N", 0.4924, 0.834, 0.5713], ["N", 0.4968, 0.3345, 0.5702], ["N", 0.6598, 0.669, 0.5704], ["N", 0.8218, 0.0003, 0.571], ["N", 0.6603, 0.165, 0.5718], ["N", 0.8282, 0.5013, 0.5713], ["N", 0.9927, 0.8362, 0.5689], ["N", 0.9907, 0.3307, 0.5721], ["Ga", 0.1653, 0.6659, 0.5301], ["Ga", 0.3341, 0.0002, 0.5299], ["Ga", 0.1663, 0.1652, 0.5289], ["Ga", 0.3348, 0.5018, 0.5294], ["Ga", 0.4996, 0.8342, 0.5306], ["Ga", 0.5005, 0.3338, 0.5299], ["Ga", 0.6663, 0.6678, 0.5302], ["Ga", 0.8306, 0.0001, 0.5305], ["Ga", 0.6655, 0.166, 0.531], ["Ga", 0.8327, 0.5002, 0.5307], ["Ga", 0.9987, 0.8331, 0.5292], ["Ga", 0.9959, 0.3327, 0.5302], ["N", 0.0, 0.5, 0.5165], ["N", 0.1667, 0.8333, 0.5165], ["N", 0.0, 0.0, 0.5165], ["N", 0.1667, 0.3333, 0.5165], ["N", 0.3333, 0.6667, 0.5165], ["N", 0.3333, 0.1667, 0.5165], ["N", 0.5, 0.5, 0.5165], ["N", 0.6667, 0.8333, 0.5165], ["N", 0.5, 0.0, 0.5165], ["N", 0.6667, 0.3333, 0.5165], ["N", 0.8333, 0.6667, 0.5165], ["N", 0.8333, 0.1667, 0.5165], ["Ga", 0.0, 0.5, 0.4758], ["Ga", 0.1667, 0.8333, 0.4758], ["Ga", 0.0, 0.0, 0.4758], ["Ga", 0.1667, 0.3333, 0.4758], ["Ga", 0.3333, 0.6667, 0.4758], ["Ga", 0.3333, 0.1667, 0.4758], ["Ga", 0.5, 0.5, 0.4758], ["Ga", 0.6667, 0.8333, 0.4758], ["Ga", 0.5, 0.0, 0.4758], ["Ga", 0.6667, 0.3333, 0.4758], ["Ga", 0.8333, 0.6667, 0.4758], ["Ga", 0.8333, 0.1667, 0.4758], ["N", 0.1667, 0.6667, 0.4625], ["N", 0.3333, 1.0, 0.4625], ["N", 0.1667, 0.1667, 0.4625], ["N", 0.3333, 0.5, 0.4625], ["N", 0.5, 0.8333, 0.4625], ["N", 0.5, 0.3333, 0.4625], ["N", 0.6667, 0.6667, 0.4625], ["N", 0.8333, 1.0, 0.4625], ["N", 0.6667, 0.1667, 0.4625], ["N", 0.8333, 0.5, 0.4625], ["N", 0.0, 0.8333, 0.4625], ["N", 1.0, 0.3333, 0.4625], ["Ga", 0.1667, 0.6667, 0.4218], ["Ga", 0.3333, 1.0, 0.4218], ["Ga", 0.1667, 0.1667, 0.4218], ["Ga", 0.3333, 0.5, 0.4218], ["Ga", 0.5, 0.8333, 0.4218], ["Ga", 0.5, 0.3333, 0.4218], ["Ga", 0.6667, 0.6667, 0.4218], ["Ga", 0.8333, 1.0, 0.4218], ["Ga", 0.6667, 0.1667, 0.4218], ["Ga", 0.8333, 0.5, 0.4218], ["Ga", 0.0, 0.8333, 0.4218], ["Ga", 1.0, 0.3333, 0.4218], ["N", 0.0, 0.5, 0.4084], ["N", 0.1667, 0.8333, 0.4084], ["N", 0.0, 0.0, 0.4084], ["N", 0.1667, 0.3333, 0.4084], ["N", 0.3333, 0.6667, 0.4084], ["N", 0.3333, 0.1667, 0.4084], ["N", 0.5, 0.5, 0.4084], ["N", 0.6667, 0.8333, 0.4084], ["N", 0.5, 0.0, 0.4084], ["N", 0.6667, 0.3333, 0.4084], ["N", 0.8333, 0.6667, 0.4084], ["N", 0.8333, 0.1667, 0.4084], ["Ga", 0.0, 0.5, 0.3677], ["Ga", 0.1667, 0.8333, 0.3677], ["Ga", 0.0, 0.0, 0.3677], ["Ga", 0.1667, 0.3333, 0.3677], ["Ga", 0.3333, 0.6667, 0.3677], ["Ga", 0.3333, 0.1667, 0.3677], ["Ga", 0.5, 0.5, 0.3677], ["Ga", 0.6667, 0.8333, 0.3677], ["Ga", 0.5, 0.0, 0.3677], ["Ga", 0.6667, 0.3333, 0.3677], ["Ga", 0.8333, 0.6667, 0.3677], ["Ga", 0.8333, 0.1667, 0.3677], ["N", 0.1667, 0.6667, 0.3544], ["N", 0.3333, 1.0, 0.3544], ["N", 0.1667, 0.1667, 0.3544], ["N", 0.3333, 0.5, 0.3544], ["N", 0.5, 0.8333, 0.3544], ["N", 0.5, 0.3333, 0.3544], ["N", 0.6667, 0.6667, 0.3544], ["N", 0.8333, 1.0, 0.3544], ["N", 0.6667, 0.1667, 0.3544], ["N", 0.8333, 0.5, 0.3544], ["N", 0.0, 0.8333, 0.3544], ["N", 1.0, 0.3333, 0.3544], ["H", 0.3333, 1.0, 0.3332], ["H", 0.1667, 0.1667, 0.3332], ["H", 0.3333, 0.5, 0.3332], ["H", 0.5, 0.8333, 0.3332], ["H", 0.6667, 0.6667, 0.3332], ["H", 0.6667, 0.1667, 0.3332], ["H", 0.8333, 0.5, 0.3332], ["H", 0.0, 0.8333, 0.3332], ["H", 1.0, 0.3333, 0.3332], ["Ga", 0.0, 0.4959, 0.0003], ["Ga", 0.1682, 0.8283, 0.9975], ["Ga", 0.9991, 0.9966, 0.9979], ["Ga", 0.166, 0.3296, 0.0015], ["Ga", 0.3369, 0.6624, 0.9984], ["Ga", 0.3274, 0.1584, 0.9974], ["Ga", 0.5019, 0.4958, 0.008], ["Ga", 0.6675, 0.829, 0.9995], ["Ga", 0.5001, 0.996, 0.9988], ["Ga", 0.6675, 0.3293, 0.0006], ["Ga", 0.8359, 0.6596, 0.9995], ["Ga", 0.8324, 0.1635, 0.9986], ["N", 0.1702, 0.6635, 0.0126], ["N", 0.3327, 0.9955, 0.0125], ["N", 0.1654, 0.1616, 0.0131], ["N", 0.3348, 0.4971, 0.0142], ["N", 0.5003, 0.8288, 0.0128], ["N", 0.4961, 0.3253, 0.0133], ["N", 0.6695, 0.6633, 0.0139], ["N", 0.8337, 0.9966, 0.0128], ["N", 0.6667, 0.1623, 0.0134], ["N", 0.8332, 0.495, 0.0143], ["N", 0.0011, 0.8303, 0.0119], ["N", 0.9984, 0.3287, 0.0136], ["Ga", 0.1673, 0.667, 0.0532], ["Ga", 0.3331, 0.9989, 0.053], ["Ga", 0.1665, 0.1651, 0.0535], ["Ga", 0.3318, 0.5003, 0.055], ["Ga", 0.5, 0.8331, 0.0533], ["Ga", 0.4991, 0.3295, 0.0545], ["Ga", 0.6694, 0.6687, 0.0548], ["Ga", 0.8343, 0.0003, 0.0533], ["Ga", 0.667, 0.1654, 0.0536], ["Ga", 0.8336, 0.4996, 0.0541], ["Ga", 0.0011, 0.8337, 0.0529], ["Ga", 0.9987, 0.3324, 0.0539], ["N", 0.0, 0.5, 0.0674], ["N", 0.1667, 0.8333, 0.0674], ["N", 0.0, 0.0, 0.0674], ["N", 0.1667, 0.3333, 0.0674], ["N", 0.3333, 0.6667, 0.0674], ["N", 0.3333, 0.1667, 0.0674], ["N", 0.5, 0.5, 0.0674], ["N", 0.6667, 0.8333, 0.0674], ["N", 0.5, 0.0, 0.0674], ["N", 0.6667, 0.3333, 0.0674], ["N", 0.8333, 0.6667, 0.0674], ["N", 0.8333, 0.1667, 0.0674], ["Ga", 0.0, 0.5, 0.1081], ["Ga", 0.1667, 0.8333, 0.1081], ["Ga", 0.0, 0.0, 0.1081], ["Ga", 0.1667, 0.3333, 0.1081], ["Ga", 0.3333, 0.6667, 0.1081], ["Ga", 0.3333, 0.1667, 0.1081], ["Ga", 0.5, 0.5, 0.1081], ["Ga", 0.6667, 0.8333, 0.1081], ["Ga", 0.5, 0.0, 0.1081], ["Ga", 0.6667, 0.3333, 0.1081], ["Ga", 0.8333, 0.6667, 0.1081], ["Ga", 0.8333, 0.1667, 0.1081], ["N", 0.1667, 0.6667, 0.1214], ["N", 0.3333, 1.0, 0.1214], ["N", 0.1667, 0.1667, 0.1214], ["N", 0.3333, 0.5, 0.1214], ["N", 0.5, 0.8333, 0.1214], ["N", 0.5, 0.3333, 0.1214], ["N", 0.6667, 0.6667, 0.1214], ["N", 0.8333, 1.0, 0.1214], ["N", 0.6667, 0.1667, 0.1214], ["N", 0.8333, 0.5, 0.1214], ["N", 0.0, 0.8333, 0.1214], ["N", 1.0, 0.3333, 0.1214], ["Ga", 0.1667, 0.6667, 0.1621], ["Ga", 0.3333, 1.0, 0.1621], ["Ga", 0.1667, 0.1667, 0.1621], ["Ga", 0.3333, 0.5, 0.1621], ["Ga", 0.5, 0.8333, 0.1621], ["Ga", 0.5, 0.3333, 0.1621], ["Ga", 0.6667, 0.6667, 0.1621], ["Ga", 0.8333, 1.0, 0.1621], ["Ga", 0.6667, 0.1667, 0.1621], ["Ga", 0.8333, 0.5, 0.1621], ["Ga", 0.0, 0.8333, 0.1621], ["Ga", 1.0, 0.3333, 0.1621], ["N", 0.0, 0.5, 0.1755], ["N", 0.1667, 0.8333, 0.1755], ["N", 0.0, 0.0, 0.1755], ["N", 0.1667, 0.3333, 0.1755], ["N", 0.3333, 0.6667, 0.1755], ["N", 0.3333, 0.1667, 0.1755], ["N", 0.5, 0.5, 0.1755], ["N", 0.6667, 0.8333, 0.1755], ["N", 0.5, 0.0, 0.1755], ["N", 0.6667, 0.3333, 0.1755], ["N", 0.8333, 0.6667, 0.1755], ["N", 0.8333, 0.1667, 0.1755], ["Ga", 0.0, 0.5, 0.2162], ["Ga", 0.1667, 0.8333, 0.2162], ["Ga", 0.0, 0.0, 0.2162], ["Ga", 0.1667, 0.3333, 0.2162], ["Ga", 0.3333, 0.6667, 0.2162], ["Ga", 0.3333, 0.1667, 0.2162], ["Ga", 0.5, 0.5, 0.2162], ["Ga", 0.6667, 0.8333, 0.2162], ["Ga", 0.5, 0.0, 0.2162], ["Ga", 0.6667, 0.3333, 0.2162], ["Ga", 0.8333, 0.6667, 0.2162], ["Ga", 0.8333, 0.1667, 0.2162], ["N", 0.1667, 0.6667, 0.2295], ["N", 0.3333, 1.0, 0.2295], ["N", 0.1667, 0.1667, 0.2295], ["N", 0.3333, 0.5, 0.2295], ["N", 0.5, 0.8333, 0.2295], ["N", 0.5, 0.3333, 0.2295], ["N", 0.6667, 0.6667, 0.2295], ["N", 0.8333, 1.0, 0.2295], ["N", 0.6667, 0.1667, 0.2295], ["N", 0.8333, 0.5, 0.2295], ["N", 0.0, 0.8333, 0.2295], ["N", 1.0, 0.3333, 0.2295], ["H", 0.3333, 1.0, 0.2507], ["H", 0.1667, 0.1667, 0.2507], ["H", 0.3333, 0.5, 0.2507], ["H", 0.5, 0.8333, 0.2507], ["H", 0.6667, 0.6667, 0.2507], ["H", 0.6667, 0.1667, 0.2507], ["H", 0.8333, 0.5, 0.2507], ["H", 0.0, 0.8333, 0.2507], ["H", 1.0, 0.3333, 0.2507], ["O", 0.1471, 0.8476, 0.6189], ["Y", 0.0448, 0.7465, 0.7659], ["O", 0.5006, 0.5049, 0.6219], ["In", 0.4719, 0.1739, 0.6467], ["O", 0.9534, 0.882, 0.9052], ["O", 0.5271, 0.5367, 0.9169], ["Y", 0.4566, 0.6325, 0.6496], ["In", 0.1721, 0.3939, 0.8803], ["O", 0.5995, 0.5728, 0.7317], ["In", 0.9578, 0.5734, 0.7038], ["Y", 0.6764, 0.5155, 0.6464], ["O", 0.0045, 0.0031, 0.9592], ["In", 0.3358, 0.4649, 0.9369], ["In", 0.7057, 0.0351, 0.7703], ["O", 0.9963, 0.4995, 0.9625], ["O", 0.673, 0.8555, 0.7498], ["O", 0.2121, 0.8317, 0.799], ["In", 0.8205, 0.4658, 0.9389], ["Y", 0.3587, 0.0642, 0.7651], ["Y", 0.2018, 0.5095, 0.7759], ["O", 0.8335, 0.635, 0.7851], ["O", 0.8885, 0.5387, 0.8447], ["O", 0.2361, 0.8951, 0.7387], ["In", 0.5246, 0.66, 0.7637], ["O", 0.5748, 0.0428, 0.9034], ["In", 0.4839, 0.6711, 0.8803], ["O", 0.6551, 0.3266, 0.963], ["O", 0.3892, 0.6807, 0.793], ["O", 0.8018, 0.158, 0.6264], ["Y", 0.1699, 0.6411, 0.9361], ["O", 0.9957, 0.5014, 0.6241], ["Y", 0.6652, 0.972, 0.9356], ["O", 0.6589, 0.3208, 0.906], ["In", 0.5518, 0.1925, 0.8222], ["O", 0.5775, 0.3876, 0.8384], ["O", 0.8475, 0.1784, 0.7406], ["O", 0.6535, 0.3291, 0.6233], ["O", 0.9662, 0.3491, 0.6869], ["O", 0.7843, 0.4345, 0.7312], ["O", 0.8222, 0.6896, 0.6212], ["O", 0.1694, 0.7748, 0.8983], ["O", 0.7959, 0.9819, 0.6857], ["O", 0.3206, 0.1428, 0.9596], ["O", 0.9673, 0.4601, 0.9072], ["Y", 0.6489, 0.4523, 0.7637], ["Y", 0.8579, 0.9326, 0.8748], ["In", 0.9809, 0.6249, 0.882], ["O", 0.3679, 0.1833, 0.804], ["Y", 0.788, 0.2362, 0.8883], ["O", 0.672, 0.8134, 0.9619], ["Y", 0.6054, 0.457, 0.8836], ["O", 0.2925, 0.012, 0.6687], ["In", 0.3804, 0.9338, 0.8825], ["O", 0.8631, 0.1386, 0.7996], ["O", 0.3306, 0.0666, 0.9037], ["O", 0.3349, 0.5346, 0.7403], ["O", 0.0087, 0.4871, 0.79], ["O", 0.7008, 0.6863, 0.8569], ["O", 0.2893, 0.5771, 0.9045], ["O", 0.6263, 0.1681, 0.6746], ["In", 0.3915, 0.8394, 0.8169], ["Y", 0.1422, 0.9461, 0.7038], ["O", 0.3755, 0.0048, 0.8414], ["O", 0.5177, 0.0109, 0.7875], ["Y", 0.7577, 0.7772, 0.7117], ["O", 0.4402, 0.801, 0.6751], ["O", 0.9962, 0.3208, 0.8581], ["O", 0.1724, 0.3402, 0.9638], ["O", 0.4723, 0.9943, 0.6252], ["In", 0.8865, 0.3661, 0.7571], ["O", 0.1878, 0.3272, 0.7969], ["Y", 0.8888, 0.3462, 0.8239], ["O", 0.6605, 0.8236, 0.9005], ["Y", 0.7579, 0.7311, 0.9309], ["O", 0.1872, 0.2778, 0.9118], ["O", 0.3729, 0.4674, 0.8604], ["O", 0.9835, 0.0209, 0.6199], ["Y", 0.267, 0.8003, 0.647], ["O", 0.1702, 0.8173, 0.9591], ["O", 0.0822, 0.5635, 0.7384], ["In", 0.1918, 0.9828, 0.8227], ["O", 0.7994, 0.4672, 0.6756], ["O", 0.7095, 0.309, 0.788], ["O", 0.1479, 0.1704, 0.7102], ["O", 0.6478, 0.8401, 0.6247], ["O", 0.4754, 0.2543, 0.7374], ["Y", 0.4994, 0.159, 0.9354], ["O", 0.5155, 0.0007, 0.961], ["In", 0.7506, 0.596, 0.8247], ["Y", 0.2826, 0.6483, 0.7068], ["O", 0.3195, 0.1782, 0.6209], ["O", 0.8334, 0.1546, 0.96], ["O", 0.1447, 0.7109, 0.6853], ["O", 0.8655, 0.0994, 0.9047], ["O", 0.3381, 0.6371, 0.9604], ["In", 0.8623, 0.3432, 0.6495], ["O", 0.3225, 0.6684, 0.6218], ["O", 0.6692, 0.6868, 0.6714], ["O", 0.9917, 0.899, 0.6712], ["O", 0.1093, 0.9926, 0.7799], ["O", 0.0346, 0.0148, 0.8374], ["In", 0.6274, 0.3067, 0.7029], ["O", 0.7031, 0.1967, 0.8468], ["O", 0.8228, 0.6361, 0.9619], ["O", 0.5454, 0.5301, 0.7929], ["O", 0.4942, 0.3433, 0.6772], ["O", 0.4205, 0.7933, 0.8574], ["O", 0.3203, 0.5046, 0.6835], ["In", 0.8273, 0.8554, 0.6447], ["Y", 0.3634, 0.3745, 0.7102], ["In", 0.1446, 0.0121, 0.6396], ["O", 0.9425, 0.7537, 0.7237], ["In", 0.013, 0.1794, 0.9393], ["O", 0.8066, 0.5939, 0.9044], ["Y", 0.3859, 0.3852, 0.8201], ["In", 0.9582, 0.1726, 0.7026], ["Y", 0.6362, 0.9929, 0.6563], ["Y", 0.1502, 0.9644, 0.9312], ["In", 0.0347, 0.114, 0.7986]]}, "structure_after_r2scan": {"lattice_angstrom": [[9.567, 5.524, 0.0], [-9.567, 5.524, 0.0], [0.0, 0.0, 48.052]], "sites_fractional": [["Ga", 0.9993, 0.506, 0.5866], ["Ga", 0.162, 0.8372, 0.5821], ["Ga", 0.9947, 0.0023, 0.5826], ["Ga", 0.1639, 0.3348, 0.5774], ["Ga", 0.3296, 0.6688, 0.5836], ["Ga", 0.3341, 0.1707, 0.5833], ["Ga", 0.5009, 0.5017, 0.5843], ["Ga", 0.662, 0.835, 0.5853], ["Ga", 0.4961, 0.0015, 0.5859], ["Ga", 0.6664, 0.3351, 0.5845], ["Ga", 0.8331, 0.6733, 0.5838], ["Ga", 0.8283, 0.166, 0.5873], ["N", 0.1635, 0.6687, 0.5705], ["N", 0.3333, 0.0038, 0.5703], ["N", 0.1653, 0.1681, 0.57], ["N", 0.3326, 0.5016, 0.5706], ["N", 0.4977, 0.8364, 0.5711], ["N", 0.5006, 0.3359, 0.5705], ["N", 0.6639, 0.6709, 0.5705], ["N", 0.8277, 0.0025, 0.5712], ["N", 0.6644, 0.1672, 0.5717], ["N", 0.8322, 0.5036, 0.5714], ["N", 0.9966, 0.838, 0.5693], ["N", 0.9951, 0.3336, 0.5719], ["Ga", 0.1658, 0.6664, 0.5301], ["Ga", 0.3344, 0.0004, 0.53], ["Ga", 0.1667, 0.1653, 0.529], ["Ga", 0.3352, 0.5019, 0.5294], ["Ga", 0.5005, 0.8347, 0.5305], ["Ga", 0.5009, 0.3339, 0.5301], ["Ga", 0.6668, 0.6679, 0.5303], ["Ga", 0.8315, 0.0003, 0.5305], ["Ga", 0.666, 0.1663, 0.5309], ["Ga", 0.8331, 0.5006, 0.5306], ["Ga", 0.9991, 0.8333, 0.5294], ["Ga", 0.9966, 0.3331, 0.5301], ["N", 0.0, 0.5, 0.5165], ["N", 0.1667, 0.8333, 0.5165], ["N", 0.0, 0.0, 0.5165], ["N", 0.1667, 0.3333, 0.5165], ["N", 0.3333, 0.6667, 0.5165], ["N", 0.3333, 0.1667, 0.5165], ["N", 0.5, 0.5, 0.5165], ["N", 0.6667, 0.8333, 0.5165], ["N", 0.5, 0.0, 0.5165], ["N", 0.6667, 0.3333, 0.5165], ["N", 0.8333, 0.6667, 0.5165], ["N", 0.8333, 0.1667, 0.5165], ["Ga", 0.0, 0.5, 0.4758], ["Ga", 0.1667, 0.8333, 0.4758], ["Ga", 0.0, 0.0, 0.4758], ["Ga", 0.1667, 0.3333, 0.4758], ["Ga", 0.3333, 0.6667, 0.4758], ["Ga", 0.3333, 0.1667, 0.4758], ["Ga", 0.5, 0.5, 0.4758], ["Ga", 0.6667, 0.8333, 0.4758], ["Ga", 0.5, 0.0, 0.4758], ["Ga", 0.6667, 0.3333, 0.4758], ["Ga", 0.8333, 0.6667, 0.4758], ["Ga", 0.8333, 0.1667, 0.4758], ["N", 0.1667, 0.6667, 0.4625], ["N", 0.3333, 1.0, 0.4625], ["N", 0.1667, 0.1667, 0.4625], ["N", 0.3333, 0.5, 0.4625], ["N", 0.5, 0.8333, 0.4625], ["N", 0.5, 0.3333, 0.4625], ["N", 0.6667, 0.6667, 0.4625], ["N", 0.8333, 1.0, 0.4625], ["N", 0.6667, 0.1667, 0.4625], ["N", 0.8333, 0.5, 0.4625], ["N", 0.0, 0.8333, 0.4625], ["N", 1.0, 0.3333, 0.4625], ["Ga", 0.1667, 0.6667, 0.4218], ["Ga", 0.3333, 1.0, 0.4218], ["Ga", 0.1667, 0.1667, 0.4218], ["Ga", 0.3333, 0.5, 0.4218], ["Ga", 0.5, 0.8333, 0.4218], ["Ga", 0.5, 0.3333, 0.4218], ["Ga", 0.6667, 0.6667, 0.4218], ["Ga", 0.8333, 1.0, 0.4218], ["Ga", 0.6667, 0.1667, 0.4218], ["Ga", 0.8333, 0.5, 0.4218], ["Ga", 0.0, 0.8333, 0.4218], ["Ga", 1.0, 0.3333, 0.4218], ["N", 0.0, 0.5, 0.4084], ["N", 0.1667, 0.8333, 0.4084], ["N", 0.0, 0.0, 0.4084], ["N", 0.1667, 0.3333, 0.4084], ["N", 0.3333, 0.6667, 0.4084], ["N", 0.3333, 0.1667, 0.4084], ["N", 0.5, 0.5, 0.4084], ["N", 0.6667, 0.8333, 0.4084], ["N", 0.5, 0.0, 0.4084], ["N", 0.6667, 0.3333, 0.4084], ["N", 0.8333, 0.6667, 0.4084], ["N", 0.8333, 0.1667, 0.4084], ["Ga", 0.0, 0.5, 0.3677], ["Ga", 0.1667, 0.8333, 0.3677], ["Ga", 0.0, 0.0, 0.3677], ["Ga", 0.1667, 0.3333, 0.3677], ["Ga", 0.3333, 0.6667, 0.3677], ["Ga", 0.3333, 0.1667, 0.3677], ["Ga", 0.5, 0.5, 0.3677], ["Ga", 0.6667, 0.8333, 0.3677], ["Ga", 0.5, 0.0, 0.3677], ["Ga", 0.6667, 0.3333, 0.3677], ["Ga", 0.8333, 0.6667, 0.3677], ["Ga", 0.8333, 0.1667, 0.3677], ["N", 0.1667, 0.6667, 0.3544], ["N", 0.3333, 1.0, 0.3544], ["N", 0.1667, 0.1667, 0.3544], ["N", 0.3333, 0.5, 0.3544], ["N", 0.5, 0.8333, 0.3544], ["N", 0.5, 0.3333, 0.3544], ["N", 0.6667, 0.6667, 0.3544], ["N", 0.8333, 1.0, 0.3544], ["N", 0.6667, 0.1667, 0.3544], ["N", 0.8333, 0.5, 0.3544], ["N", 0.0, 0.8333, 0.3544], ["N", 1.0, 0.3333, 0.3544], ["H", 0.3333, 1.0, 0.3332], ["H", 0.1667, 0.1667, 0.3332], ["H", 0.3333, 0.5, 0.3332], ["H", 0.5, 0.8333, 0.3332], ["H", 0.6667, 0.6667, 0.3332], ["H", 0.6667, 0.1667, 0.3332], ["H", 0.8333, 0.5, 0.3332], ["H", 0.0, 0.8333, 0.3332], ["H", 1.0, 0.3333, 0.3332], ["Ga", 0.0027, 0.4978, 0.0002], ["Ga", 0.1702, 0.8302, 0.9978], ["Ga", 0.0012, 0.9979, 0.9973], ["Ga", 0.1694, 0.3316, 0.0017], ["Ga", 0.3384, 0.6645, 0.999], ["Ga", 0.3303, 0.16, 0.9977], ["Ga", 0.5036, 0.4973, 0.008], ["Ga", 0.6695, 0.831, 0.9996], ["Ga", 0.5031, 0.9978, 0.999], ["Ga", 0.6701, 0.3313, 0.001], ["Ga", 0.8379, 0.6615, 0.9997], ["Ga", 0.8361, 0.1659, 0.9988], ["N", 0.1716, 0.6654, 0.0128], ["N", 0.3354, 0.9969, 0.0125], ["N", 0.1672, 0.1624, 0.0129], ["N", 0.3369, 0.4992, 0.0144], ["N", 0.5027, 0.8307, 0.0129], ["N", 0.4983, 0.3269, 0.0133], ["N", 0.6715, 0.665, 0.0137], ["N", 0.8365, 0.9985, 0.0126], ["N", 0.6698, 0.1642, 0.0134], ["N", 0.8361, 0.4972, 0.0142], ["N", 0.0033, 0.8325, 0.0119], ["N", 0.0017, 0.331, 0.0135], ["Ga", 0.1673, 0.6672, 0.0533], ["Ga", 0.3334, 0.999, 0.053], ["Ga", 0.1664, 0.1649, 0.0534], ["Ga", 0.3319, 0.5004, 0.0551], ["Ga", 0.5002, 0.8334, 0.0534], ["Ga", 0.4992, 0.3296, 0.0546], ["Ga", 0.6696, 0.6691, 0.0547], ["Ga", 0.8347, 0.0007, 0.0532], ["Ga", 0.6673, 0.1655, 0.0537], ["Ga", 0.834, 0.4999, 0.0542], ["Ga", 0.0014, 0.8342, 0.0529], ["Ga", 0.9991, 0.3327, 0.0539], ["N", 0.0, 0.5, 0.0674], ["N", 0.1667, 0.8333, 0.0674], ["N", 0.0, 0.0, 0.0674], ["N", 0.1667, 0.3333, 0.0674], ["N", 0.3333, 0.6667, 0.0674], ["N", 0.3333, 0.1667, 0.0674], ["N", 0.5, 0.5, 0.0674], ["N", 0.6667, 0.8333, 0.0674], ["N", 0.5, 0.0, 0.0674], ["N", 0.6667, 0.3333, 0.0674], ["N", 0.8333, 0.6667, 0.0674], ["N", 0.8333, 0.1667, 0.0674], ["Ga", 0.0, 0.5, 0.1081], ["Ga", 0.1667, 0.8333, 0.1081], ["Ga", 0.0, 0.0, 0.1081], ["Ga", 0.1667, 0.3333, 0.1081], ["Ga", 0.3333, 0.6667, 0.1081], ["Ga", 0.3333, 0.1667, 0.1081], ["Ga", 0.5, 0.5, 0.1081], ["Ga", 0.6667, 0.8333, 0.1081], ["Ga", 0.5, 0.0, 0.1081], ["Ga", 0.6667, 0.3333, 0.1081], ["Ga", 0.8333, 0.6667, 0.1081], ["Ga", 0.8333, 0.1667, 0.1081], ["N", 0.1667, 0.6667, 0.1214], ["N", 0.3333, 1.0, 0.1214], ["N", 0.1667, 0.1667, 0.1214], ["N", 0.3333, 0.5, 0.1214], ["N", 0.5, 0.8333, 0.1214], ["N", 0.5, 0.3333, 0.1214], ["N", 0.6667, 0.6667, 0.1214], ["N", 0.8333, 1.0, 0.1214], ["N", 0.6667, 0.1667, 0.1214], ["N", 0.8333, 0.5, 0.1214], ["N", 0.0, 0.8333, 0.1214], ["N", 1.0, 0.3333, 0.1214], ["Ga", 0.1667, 0.6667, 0.1621], ["Ga", 0.3333, 1.0, 0.1621], ["Ga", 0.1667, 0.1667, 0.1621], ["Ga", 0.3333, 0.5, 0.1621], ["Ga", 0.5, 0.8333, 0.1621], ["Ga", 0.5, 0.3333, 0.1621], ["Ga", 0.6667, 0.6667, 0.1621], ["Ga", 0.8333, 1.0, 0.1621], ["Ga", 0.6667, 0.1667, 0.1621], ["Ga", 0.8333, 0.5, 0.1621], ["Ga", 0.0, 0.8333, 0.1621], ["Ga", 1.0, 0.3333, 0.1621], ["N", 0.0, 0.5, 0.1755], ["N", 0.1667, 0.8333, 0.1755], ["N", 0.0, 0.0, 0.1755], ["N", 0.1667, 0.3333, 0.1755], ["N", 0.3333, 0.6667, 0.1755], ["N", 0.3333, 0.1667, 0.1755], ["N", 0.5, 0.5, 0.1755], ["N", 0.6667, 0.8333, 0.1755], ["N", 0.5, 0.0, 0.1755], ["N", 0.6667, 0.3333, 0.1755], ["N", 0.8333, 0.6667, 0.1755], ["N", 0.8333, 0.1667, 0.1755], ["Ga", 0.0, 0.5, 0.2162], ["Ga", 0.1667, 0.8333, 0.2162], ["Ga", 0.0, 0.0, 0.2162], ["Ga", 0.1667, 0.3333, 0.2162], ["Ga", 0.3333, 0.6667, 0.2162], ["Ga", 0.3333, 0.1667, 0.2162], ["Ga", 0.5, 0.5, 0.2162], ["Ga", 0.6667, 0.8333, 0.2162], ["Ga", 0.5, 0.0, 0.2162], ["Ga", 0.6667, 0.3333, 0.2162], ["Ga", 0.8333, 0.6667, 0.2162], ["Ga", 0.8333, 0.1667, 0.2162], ["N", 0.1667, 0.6667, 0.2295], ["N", 0.3333, 1.0, 0.2295], ["N", 0.1667, 0.1667, 0.2295], ["N", 0.3333, 0.5, 0.2295], ["N", 0.5, 0.8333, 0.2295], ["N", 0.5, 0.3333, 0.2295], ["N", 0.6667, 0.6667, 0.2295], ["N", 0.8333, 1.0, 0.2295], ["N", 0.6667, 0.1667, 0.2295], ["N", 0.8333, 0.5, 0.2295], ["N", 0.0, 0.8333, 0.2295], ["N", 1.0, 0.3333, 0.2295], ["H", 0.3333, 1.0, 0.2507], ["H", 0.1667, 0.1667, 0.2507], ["H", 0.3333, 0.5, 0.2507], ["H", 0.5, 0.8333, 0.2507], ["H", 0.6667, 0.6667, 0.2507], ["H", 0.6667, 0.1667, 0.2507], ["H", 0.8333, 0.5, 0.2507], ["H", 0.0, 0.8333, 0.2507], ["H", 1.0, 0.3333, 0.2507], ["O", 0.1547, 0.8517, 0.6196], ["Y", 0.0626, 0.7283, 0.7663], ["O", 0.5091, 0.5082, 0.6221], ["In", 0.4819, 0.1773, 0.6471], ["O", 0.9697, 0.881, 0.9026], ["O", 0.5389, 0.5459, 0.9192], ["Y", 0.47, 0.6411, 0.6492], ["In", 0.1922, 0.4152, 0.8796], ["O", 0.632, 0.5895, 0.7319], ["In", 0.9772, 0.5487, 0.7033], ["Y", 0.6838, 0.5194, 0.647], ["O", 0.0079, 0.0034, 0.9581], ["In", 0.345, 0.4774, 0.9372], ["In", 0.7165, 0.0397, 0.769], ["O", 0.0027, 0.5024, 0.9623], ["O", 0.7002, 0.8663, 0.7498], ["O", 0.2217, 0.8415, 0.8001], ["In", 0.8275, 0.4747, 0.9392], ["Y", 0.3668, 0.0794, 0.7649], ["Y", 0.2261, 0.5225, 0.7748], ["O", 0.855, 0.6499, 0.7856], ["O", 0.9196, 0.5814, 0.8444], ["O", 0.2582, 0.8965, 0.7402], ["In", 0.5509, 0.6725, 0.7636], ["O", 0.5894, 0.0545, 0.9032], ["In", 0.5046, 0.6892, 0.8793], ["O", 0.6618, 0.3331, 0.9634], ["O", 0.4105, 0.6988, 0.7917], ["O", 0.8113, 0.1637, 0.6258], ["Y", 0.1763, 0.6487, 0.9358], ["O", 0.0049, 0.5075, 0.6239], ["Y", 0.6766, 0.9815, 0.9358], ["O", 0.6696, 0.3271, 0.9069], ["In", 0.574, 0.2077, 0.8222], ["O", 0.602, 0.4077, 0.8399], ["O", 0.8377, 0.1773, 0.7366], ["O", 0.6647, 0.3337, 0.6235], ["O", 0.9743, 0.3605, 0.6853], ["O", 0.8079, 0.4307, 0.7329], ["O", 0.8298, 0.6923, 0.6215], ["O", 0.1865, 0.7925, 0.8994], ["O", 0.8105, 0.9911, 0.684], ["O", 0.3277, 0.1448, 0.9598], ["O", 0.977, 0.4842, 0.9067], ["Y", 0.6763, 0.4686, 0.7634], ["Y", 0.8735, 0.9453, 0.8738], ["In", 0.9896, 0.6582, 0.8837], ["O", 0.3928, 0.2016, 0.8046], ["Y", 0.8073, 0.2531, 0.8887], ["O", 0.6782, 0.8203, 0.9619], ["Y", 0.602, 0.4539, 0.8859], ["O", 0.3046, 0.0097, 0.6686], ["In", 0.3948, 0.947, 0.8822], ["O", 0.8924, 0.1795, 0.7933], ["O", 0.3443, 0.0805, 0.9036], ["O", 0.3649, 0.5483, 0.7401], ["O", 0.032, 0.5102, 0.7882], ["O", 0.7194, 0.7262, 0.8542], ["O", 0.3081, 0.5953, 0.9042], ["O", 0.6401, 0.1769, 0.6744], ["In", 0.4058, 0.8539, 0.8162], ["Y", 0.1537, 0.9045, 0.7028], ["O", 0.3927, 0.0209, 0.8414], ["O", 0.5367, 0.027, 0.7878], ["Y", 0.7882, 0.7851, 0.7111], ["O", 0.4559, 0.8123, 0.6743], ["O", 0.0158, 0.3439, 0.8578], ["O", 0.1847, 0.3428, 0.964], ["O", 0.4814, 0.9978, 0.6249], ["In", 0.8948, 0.3506, 0.761], ["O", 0.2136, 0.3499, 0.7984], ["Y", 0.9129, 0.3916, 0.8256], ["O", 0.6774, 0.8366, 0.901], ["Y", 0.7709, 0.7436, 0.9313], ["O", 0.1988, 0.2957, 0.9113], ["O", 0.397, 0.4806, 0.8616], ["O", 0.9935, 0.0223, 0.6207], ["Y", 0.2786, 0.8016, 0.6459], ["O", 0.1732, 0.8207, 0.9593], ["O", 0.1177, 0.5715, 0.7374], ["In", 0.2088, 0.0006, 0.822], ["O", 0.8087, 0.4756, 0.6764], ["O", 0.7329, 0.3321, 0.7905], ["O", 0.1593, 0.2067, 0.7106], ["O", 0.6571, 0.8444, 0.6247], ["O", 0.4943, 0.2681, 0.738], ["Y", 0.5092, 0.1644, 0.936], ["O", 0.5232, 0.0048, 0.9611], ["In", 0.7656, 0.6189, 0.825], ["Y", 0.3137, 0.6675, 0.7078], ["O", 0.3276, 0.1801, 0.6216], ["O", 0.8444, 0.1613, 0.9601], ["O", 0.1619, 0.7151, 0.6859], ["O", 0.8812, 0.1115, 0.9044], ["O", 0.3393, 0.6412, 0.961], ["In", 0.8624, 0.3482, 0.6481], ["O", 0.3323, 0.67, 0.6214], ["O", 0.6807, 0.6924, 0.6718], ["O", 0.0001, 0.9017, 0.6736], ["O", 0.1414, 0.0283, 0.7796], ["O", 0.0508, 0.0356, 0.8365], ["In", 0.6431, 0.3154, 0.7036], ["O", 0.7305, 0.2226, 0.8468], ["O", 0.8315, 0.644, 0.962], ["O", 0.5698, 0.5444, 0.7932], ["O", 0.5047, 0.3457, 0.6774], ["O", 0.4355, 0.807, 0.8568], ["O", 0.3387, 0.5202, 0.6836], ["In", 0.8374, 0.8594, 0.6452], ["Y", 0.3726, 0.3818, 0.7095], ["In", 0.154, 0.0159, 0.6413], ["O", 0.9603, 0.7411, 0.7245], ["In", 0.0257, 0.1879, 0.9391], ["O", 0.8031, 0.6001, 0.9038], ["Y", 0.4101, 0.401, 0.8207], ["In", 0.9664, 0.1831, 0.7012], ["Y", 0.6496, 0.0006, 0.6557], ["Y", 0.163, 0.9709, 0.9309], ["In", 0.056, 0.1397, 0.7981]]}, "definitions": "The barrier for holes is the channel's valence edge less the insulator's, and that for electrons is the insulator's conduction edge less the channel's. By our own rule, the glass's valence edge passes over one filled level for every 20 anions, which in oxides usually puts it 0.2 to 0.7 eV under the highest, and with nitrogen can put it further. Its conduction edge passes over up to as many empty levels that are spread over fewer than ten atoms.", "run_times": ["r²SCAN and HSE06 on the channel's crystal (4 atoms): 11 s on 16 vCPUs (Intel Xeon).", "melt, quench and vibrations of the glass with PET-MAD, 6 runs (105 atoms): 1,667 to 2,089 s each on 4 vCPUs (AMD EPYC).", "r²SCAN relaxation of the glass in the DFT code, 6 runs (105 atoms): 110 to 444 s each on 16 vCPUs (AMD EPYC, Intel Xeon).", "levels of the glass in the DFT code, once with HSE06 and twice with dielectric-dependent PBE0, 6 runs (105 atoms): 221 to 501 s each on 16 vCPUs (AMD EPYC, Intel Xeon).", "melt and quench of the insulator on the channel with PET-MAD, 10 runs (287 atoms): 706 to 2,665 s each on 16 vCPUs (AMD EPYC, Intel Xeon).", "r²SCAN relaxation of the stack in the DFT code, 10 runs (377 atoms): 378 to 695 s each on 16 vCPUs (AMD EPYC)."]}